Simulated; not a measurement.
{"formula": "TiPdGe", "space_group": "P-62m", "property": "orbital make-up of the electronic states", "method": {"name": "r²SCAN, with Löwdin's projections of the states", "program": "our DFT code", "known_error": "In our tests on 61 crystals, our DFT code and VASP agreed within 0.05 eV on a centre and 1 point on a share nine times in ten, but another choice of orbitals often changes a share by 10 to 60% of itself, and typically moves a centre by 0.1 eV, or by 0.3 for an early metal's d and 0.7 for a metal's p."}, "notes": ["Our DFT code projects the states on free atoms' orbitals, made orthogonal by Löwdin's method, and our own script averages over energy, so counts and shares are approximate.", "A shell's centre is the mean energy of the middle 80% of its filled states, over all its element's atoms, and its marks are the means around their 10% and 90% points. Its count includes its share of the bonds, so a formally empty shell has one too.", "Energies are from the Fermi level, and states are counted down to −12 eV, or −17 for Ti 3d, Ge 4s and Ge 4p. A shell may have gaps between its marks, so its centre is a mean and needn't be a level. Weight in a distant band can pull a mark far out, and the centre too.", "Densities of states are of both spins, and are converged to about 5%, except beside narrow peaks and in dips. Those at the Fermi level are averaged over about 0.1 eV, so beside a steep edge they take in its tail.", "The rest of the states lies in shells that aren't named, such as most elements' outer s, or in no orbital, as between the atoms. Most metals' empty p shells aren't projected on, so their neighbours' counts and shares take in part of that weight.", "The remaining notes are on the crystal's structure and ground state.", "A real form can lie above another if it is made at high pressure or temperature. DFT can also misrank two forms, as r²SCAN puts rutile above anatase, and hcp Co above bcc."], "caution": "The crystal's structure or ground state is in some doubt; see the notes after the results.", "structure": {"cell": {"a": 6.595, "c": 3.714}, "sites": [["Ti", "3f", 0.4118, 0, 0], ["Pd", "3g", 0.7404, 0, 0.5], ["Ge", "1a", 0, 0, 0], ["Ge", "2d", "1/3", "2/3", 0.5]], "relaxed_in": "r²SCAN", "starting_structure": "a measured one from the Crystallography Open Database"}, "values": {"filled_shells": {"Ti 3d": {"electrons_per_atom": 2.8, "centre_eV": -1.78, "lower_mark_eV": -5.3, "upper_mark_eV": -0.2}, "Pd 4d": {"electrons_per_atom": 9.2, "centre_eV": -3.86, "lower_mark_eV": -5.5, "upper_mark_eV": -1.8}, "Ge 4s": {"electrons_per_atom": 1.4, "centre_eV": -9.44, "lower_mark_eV": -10.6, "upper_mark_eV": -4.2}, "Ge 4p": {"electrons_per_atom": 3.2, "centre_eV": -3.5, "lower_mark_eV": -5.8, "upper_mark_eV": -0.8}}, "states_at_the_fermi_level_per_eV_per_atom": 0.36, "mean_states_per_eV_per_atom_in_ranges_from_the_fermi_level": {"−1.5 to 0 eV": 0.64, "−0.3 to 0 eV": 0.75, "0 to 0.3 eV": 0.3, "0 to 1.5 eV": 0.89}, "shares_at_the_fermi_level_percent": {"Ti 3d": 69, "Pd 4d": 14, "Ge 4p": 14, "the rest": 3}, "states_at_the_fermi_level_per_eV_per_atom_of_its_element": {"Ti 3d": 0.74, "Pd 4d": 0.15, "Ge 4s": 0.003, "Ge 4p": 0.15}}, "ground_state": {"method": "r²SCAN", "program": "our DFT code", "energy_above_hull_meV_per_atom": 30, "magnetic_order": "none"}, "notes_on_the_results": {"notes": ["Within 1.5 eV of the Fermi level the density of states, per eV and atom and averaged over about 0.1 eV, is highest (1.43) at +1.30 eV. It stays above half of that from +0.43 to +1.48 eV. Within 1.5 eV of the Fermi level it is lowest (0.29) at +0.10 eV.", "The remaining notes are on the crystal's structure and ground state.", "The crystal lies 30 meV per atom above another structure of this formula, one from the Materials Project in space group Pnma."]}, "run_times": {"this_property": ["Our DFT code, r²SCAN single point with density of states (9 atoms, 360 k-points, 2,592-point k-mesh for the density of states): 14 s on 16 vCPUs (AMD EPYC)."]}}